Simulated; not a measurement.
{"formula": "ZnIn2Ga2", "space_group": "R-3m", "property": "Bader charges", "method": {"name": "r²SCAN, with Bader's analysis of the density", "program": "our DFT code", "known_error": "In our tests on over 100 crystals, our DFT code's and VASP's mean charges of an element differed by 0.01 e in the median, and by about 0.3 e at most, in perchlorates, where our DFT code's match a calculation with all the electrons."}, "notes": ["A Bader charge is not an oxidation state: in a salt it's usually smaller, and in an alloy it also counts how the atoms share the space.", "Our own script averages the atoms' charges, and gives any maximum of the density on a bond between two like atoms of a non-metal or metalloid to those atoms.", "Electrons between the atoms, as in an electride, count as an atom's unless the density has a maximum there."], "structure": {"cell": {"a": 3.222, "c": 35.206}, "sites": [["Zn", "3a", 0, 0, 0], ["In", "6c", 0, 0, 0.1258], ["Ga", "6c", 0, 0, 0.389]], "relaxed_in": "r²SCAN", "starting_structure": "a calculated one from the Alexandria database"}, "values": {"mean_charges_e": {"Zn": 0.04, "In": 0.07, "Ga": -0.09}, "mean_basin_volumes_Å3": {"Zn": 16.6, "In": 24.4, "Ga": 20.1}}, "ground_state": {"method": "r²SCAN", "program": "our DFT code", "energy_above_hull_meV_per_atom": 135, "magnetic_order": "none"}, "run_times": {"this_property": ["Our DFT code, r²SCAN single point with Bader charges (5 atoms, 1,024 k-points): 17 s on 4 vCPUs (Intel Xeon)."]}}